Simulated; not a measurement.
{"formula": "WCo2Ni", "space_group": "P4/mmm", "property": "orbital make-up of the electronic states", "method": {"name": "r²SCAN, with Löwdin's projections of the states", "program": "our DFT code", "known_error": "In our tests on 61 crystals, our DFT code and VASP agreed within 0.05 eV on a centre and 1 point on a share nine times in ten, but another choice of orbitals often changes a share by 10 to 60% of itself, and typically moves a centre by 0.1 eV, or by 0.3 for an early metal's d and 0.7 for a metal's p."}, "notes": ["Our DFT code projects the states on free atoms' orbitals, made orthogonal by Löwdin's method, and our own script averages over energy, so counts and shares are approximate.", "A shell's centre is the mean energy of the middle 80% of its filled states, over all its element's atoms, and its marks are the means around their 10% and 90% points. Its count includes its share of the bonds, so a formally empty shell has one too.", "Energies are from the Fermi level, and states are counted down to −12 eV, or −17 for W 5d. A shell may have gaps between its marks, so its centre is a mean and needn't be a level. Weight in a distant band can pull a mark far out, and the centre too.", "Densities of states are of both spins, and are converged to about 5%, except beside narrow peaks and in dips. Those at the Fermi level are averaged over about 0.1 eV, so beside a steep edge they take in its tail.", "The rest of the states lies in shells that aren't named, such as most elements' outer s, or in no orbital, as between the atoms. Most metals' empty p shells aren't projected on, so their neighbours' counts and shares take in part of that weight.", "These states are calculated without spin–orbit coupling, which would split W 5d.", "The remaining notes are on the crystal's structure and ground state.", "r²SCAN puts the magnetic metals Cr, Fe and Co too low in energy beside many of their compounds, so one that has been made can seem unstable, most of all where that element is among its competing phases.", "r²SCAN can give a metal moments that are too large, or that the real one lacks, and can choose the wrong order."], "structure": {"cell": {"a": 3.639, "c": 3.475}, "sites": [["W", "1a", 0, 0, 0], ["Co", "2e", 0, 0.5, 0.5], ["Ni", "1c", 0.5, 0.5, 0]], "relaxed_in": "r²SCAN", "starting_structure": "a calculated one from the Alexandria database"}, "values": {"filled_shells": {"W 5d": {"electrons_per_atom": 5.0, "centre_eV": -4.03, "lower_mark_eV": -5.9, "upper_mark_eV": -1.5}, "Co 3d": {"electrons_per_atom": 7.9, "centre_eV": -2.54, "lower_mark_eV": -4.8, "upper_mark_eV": -0.9}, "Ni 3d": {"electrons_per_atom": 8.8, "centre_eV": -2.67, "lower_mark_eV": -4.6, "upper_mark_eV": -1.1}}, "states_at_the_fermi_level_per_eV_per_atom": 0.44, "mean_states_per_eV_per_atom_in_ranges_from_the_fermi_level": {"−1.5 to 0 eV": 1.0, "−0.3 to 0 eV": 0.4, "0 to 0.3 eV": 0.92, "0 to 1.5 eV": 1.23}, "shares_at_the_fermi_level_percent": {"Co 3d": 43, "W 5d": 31, "Ni 3d": 17, "the rest": 10}, "states_at_the_fermi_level_per_eV_per_atom_of_its_element": {"W 5d": 0.54, "Co 3d": 0.37, "Ni 3d": 0.29}}, "ground_state": {"method": "r²SCAN", "program": "our DFT code", "energy_above_hull_meV_per_atom": 149, "magnetic_order": "antiferromagnetic"}, "notes_on_the_results": {"notes": ["Within 1.5 eV of the Fermi level the density of states, per eV and atom and averaged over about 0.1 eV, is highest (2.20) at the lower end of that range. Within 1.5 eV of the Fermi level it is lowest (0.37) at −0.10 eV."]}, "run_times": {"this_property": ["Our DFT code, r²SCAN single point with density of states (8 atoms, 500 k-points, 3,240-point k-mesh for the density of states, spin-polarised): 35 s on 16 vCPUs (Intel Xeon)."]}}